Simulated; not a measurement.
{"formula": "NaInP2O7", "space_group": "C2", "property": "relaxed structure and formation energy", "method": {"name": "r²SCAN", "program": "dft", "known_error": "On oxides and halides in our tests, it missed measured formation enthalpies by 0.07 eV per atom and volumes by 1% on average. Its competing phases and elements may have used any of our builds. Put on one zero, their energies agreed within 0.13 meV per atom in nine of ten, but about one magnetic run in fifty ended in another state."}, "notes": ["A learned potential took the relaxation's first steps, and DFT finished it. No distortion of lower symmetry was looked for, except any that an order of spins or orbitals brings, so the crystal may be unstable against one.", "The hull is built from a list of measured and predicted phases of these elements, in the same method. Most of those were relaxed by a learned potential and then loosely by DFT, which in a few left the potential's cell as it was.", "A label such as O1 counts that element's sites, in the structure's order.", "The formation energy is relative to bcc Na, tetragonal In, black P (measured enthalpies usually start from red P or else from white P, which lies higher) and O₂ molecules.", "The gap in r²SCAN is typically 20 to 30% too narrow, by our tests."], "caution": "Some of these results are doubtful; see the notes after them.", "structure": {"cell": {"a": 6.787, "b": 8.615, "c": 4.601, "beta": 101.32}, "sites": [["Na", "2a", 0, 0, 0], ["In", "2a", 0, 0.6178, 0], ["P", "4c", 0.2063, 0.288, 0.4155], ["O", "2b", 0, 0.2286, 0.5], ["O", "4c", 0.1429, 0.7998, 0.2943], ["O", "4c", 0.1753, 0.4432, 0.2586], ["O", "4c", 0.2472, 0.657, 0.7831]], "relaxed_in": "r²SCAN", "before_relaxation": {"source": "a calculated one from the Alexandria database", "space_group": "C2", "cell": {"a": 6.873, "b": 8.738, "c": 4.643, "beta": 101.37}, "sites": [["Na", "2a", 0, 0, 0], ["In", "2a", 0, 0.6187, 0], ["P", "4c", 0.2053, 0.2886, 0.4155], ["O", "2b", 0, 0.2293, 0.5], ["O", "4c", 0.1437, 0.8, 0.2951], ["O", "4c", 0.1748, 0.4434, 0.2602], ["O", "4c", 0.249, 0.6585, 0.784]]}}, "values": {"formation_energy_eV_per_atom": -2.349, "energy_above_hull_meV_per_atom": 9, "cohesive_energy_eV_per_atom": 5.09, "band_gap_eV": 4.68, "gap_is_direct": false, "least_direct_gap_eV": 4.95, "density_g_per_cm3": 3.92, "volume_Å3_per_atom": 11.99, "magnetic_order": "none", "dimensions_of_bonding": 3, "is_polar": true, "nearest_neighbours_Å": {"P–O": 1.51, "In–O": 2.13, "Na–O": 2.26}, "neighbours": {"Na": "8 O (4 at 2.26 to 2.29 and 4 at 2.75 to 3.03 Å) [4 more O at 3.63 to 3.71 Å]", "In": "6 O (2 at 2.13, 2 at 2.14 and 2 at 2.17 Å) [InO₆ octahedron, angles 83 to 105°]", "P": "4 O (1 at 1.51, 2 at 1.52 and 1 at 1.61 Å)", "O1": "2 P at 1.61 Å (143° apart) and 2 Na at 3.03 Å", "O2 and O4": "1 P at 1.52 Å, 1 In at 2.14 to 2.17 Å and 1 Na at 2.26 to 2.29 Å", "O3": "1 P at 1.51 Å, 1 In at 2.13 Å (P–O–In 154°) and 1 Na at 2.75 Å"}, "shortest_distances_of_other_pairs_Å": {"Na–P": 3.27, "Na–In": 3.29}, "lowest_mixture_of_other_formulas": [{"formula": "Na7In4(PO4)(P2O7)4", "space_group": "P-42_1c", "share_of_atoms": 0.675, "formation_energy_eV_per_atom": -2.368, "structure_is_from": "the Materials Project"}, {"formula": "InP3O9", "space_group": "Cc", "share_of_atoms": 0.169, "formation_energy_eV_per_atom": -2.269, "structure_is_from": "the Materials Project"}, {"formula": "InPO4", "space_group": "Cmcm", "share_of_atoms": 0.156, "formation_energy_eV_per_atom": -2.253, "structure_is_from": "the Materials Project"}], "energy_above_that_mixture_meV_per_atom": -15}, "measured": ["Measured on NaInP2O7 (P21/c): volume 12.70 Å³/atom (293 K, diffraction)."], "notes_on_the_results": {"notes": ["Through its 8 O, Na shares edges with 3 In and 2 P, and corners with 2 Na and 6 P. Through its 6 O, In shares edges with 3 Na, and corners with 6 P. Through its 4 O, P shares an edge with 1 Na, and corners with 3 Na, 3 In and 1 P (P–O–P 143°).", "The crystal lies 9 meV per atom above another structure of this formula, a measured one (COD 4000466) in space group P2_1/c. That structure has a formation energy of −2.357 eV per atom and 12.7 Å³ per atom, and is listed with 44 atoms in its primitive cell. On its own mesh of k-points, that structure's gap is 4.8 eV in r²SCAN.", "No moments survive from a start with parallel spins.", "The band gap is indirect, from the zone-boundary point k = (0, 0, 0.5) to Γ. The least direct gap lies at Γ. Here k is in the reciprocal axes of the conventional cell."]}, "run_times": {"relaxation_and_ground_state": ["The learned potential PET-MAD, first guess at the structure, which DFT may not use (11 atoms): 12 s on 4 vCPUs (Intel Xeon).", "r²SCAN single point, 2 runs (11 atoms): 14 s (75 k-points, spin-polarised) and 28 s (324 k-points) on 4 vCPUs (Intel Xeon).", "r²SCAN relaxation (11 atoms, 75 k-points, 5 steps): 15 s on 4 vCPUs (Intel Xeon).", "r²SCAN single point with band energies, 2 runs (11 atoms, 75 k-points): 13 s (bands at 10 k-points) and 24 s (bands at 115 k-points) on 4 vCPUs (Intel Xeon).", "Together these used 7.1 vCPU-minutes."]}}